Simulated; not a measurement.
{"formula": "Sc5Ir4Pt", "space_group": "P4/mmm", "property": "Mössbauer parameters", "of": {"nucleus": "193Ir"}, "method": {"name": "r²SCAN", "program": "dft", "known_error": "These runs use's own PAW data, which differ from the ground state's."}, "notes": ["Spin–orbit coupling is left out, which can move the gradients at and beside Ir and Pt. In our tests it moved some heavy elements' by next to nothing, and Bi's in Bi₂Se₃ by over half."], "structure": {"cell": {"a": 3.171, "c": 16.713}, "sites": [["Sc", "1a", 0, 0, 0], ["Sc", "2g", 0, 0, 0.1972], ["Sc", "2g", 0, 0, 0.3956], ["Ir", "2h", 0.5, 0.5, 0.0988], ["Ir", "2h", 0.5, 0.5, 0.2975], ["Pt", "1d", 0.5, 0.5, 0.5]], "relaxed_in": "r²SCAN", "starting_structure": "a calculated one from the Alexandria database"}, "values": {"sites": {"Ir1": {"isomer_shift_mm_per_s": 1.21, "quadrupole_splitting_mm_per_s": 1.51, "Vzz_1e21_V_per_m2": 9.8, "asymmetry": 0, "Vzz_axis": "along c"}, "Ir2": {"isomer_shift_mm_per_s": 1.25, "quadrupole_splitting_mm_per_s": 1.42, "Vzz_1e21_V_per_m2": 9.24, "asymmetry": 0, "Vzz_axis": "along c"}}, "mean_isomer_shift_mm_per_s": 1.23}, "ground_state": {"method": "r²SCAN", "program": "dft", "energy_above_hull_meV_per_atom": 8, "magnetic_order": "none"}, "notes_on_the_results": {"notes": ["The parameters are for atoms at rest. Velocities are for the γ ray of 73 keV. The splitting has the sign of eQVzz, for the ground level's tabulated quadrupole moment Q of +751 mb (Stone, IAEA, INDC(NDS)-0833, 2021). A site's number counts its element's sites in the structure's order.", "By Löwdin's projections in the DFT code, Ir1's d orbitals hold 8.13 electrons, and dxy + dx²−y² − (dxz + dyz)/2 − dz² is −0.06, with z along the axis of Vzz; Ir2's d orbitals hold 8.12 electrons, and dxy + dx²−y² − (dxz + dyz)/2 − dz² is −0.08, with z along the axis of Vzz. These counts move charge from anions to cations, so they compare only between sites with like neighbours, and to about 0.03 electron. A positive imbalance makes Vzz more positive, but uneven p orbitals, which aren't counted, often outweigh it.", "The isomer shift is against Ir metal, from the density at the nucleus by a straight line that is fitted to the measured shifts of 7 sites. So few sites make the known error itself unsure, and five of them are complex ions, which we calculated in salts of our own choice."]}, "run_times": {"this_property": ["r²SCAN single point with electric field gradients (10 atoms, 2,352 k-points): 1.8 min on 4 vCPUs (Intel Xeon).", "r²SCAN single point with electric field gradients on a coarser k-mesh as a check (10 atoms, 1,176 k-points): 46 s on 4 vCPUs (Intel Xeon).", "r²SCAN single point (10 atoms, 484 k-points): 24 s on 4 vCPUs (AMD EPYC).", "Together these used 12 vCPU-minutes."]}}